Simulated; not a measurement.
{"formula": "RbCoSbF6", "space_group": "P3", "property": "refractive index and optical absorption", "method": {"name": "r²SCAN+U by independent particles, moved to HSE06's gap, without excitons, local fields, phonons or spin–orbit coupling", "program": "dft", "known_error": "We have no test on magnets, and in our tests on 54 other crystals with direct gaps over 1.2 eV, it missed the refractive index measured below the gap by 3% on average."}, "notes": ["In a magnet one shift for all transitions is crude, and those within an ion's own shell, which colour many such crystals, are missing. If p, d or f levels of Sb form a band edge, spin–orbit coupling mixes them, which can brighten a weak or forbidden transition, though not one that parity forbids, and can shrink the spread between polarisations.", "The onsets share the error of HSE06's gap. In our tests on 44 magnetic insulators of 3d metals, HSE06 missed the measured gap, mostly an edge of absorption, by 0.7 eV on average, and was usually too wide.", "Coordinates of k are in the reciprocal axes of the conventional cell.", "The remaining notes are on the crystal's structure and ground state.", "In our tests on five chlorides and bromides, the gap in r²SCAN with a U was up to 1.5 eV too narrow. We have tested no fluoride, whose gap may be several eV too narrow.", "r²SCAN+U can choose the wrong magnetic order, or give one to a crystal that really has none."], "caution": "Some of these results are doubtful; see the notes after them.", "values": {"refractive_index_at_long_wavelengths": 1.56, "electronic_permittivity": 2.43, "refractive_index_at_589_nm": 1.58, "refractive_index_at_589_nm_by_polarisation": {"across c": 1.6, "along c": 1.53}, "birefringence_at_long_wavelengths": 0.069, "birefringence_at_589_nm": 0.076, "abbe_number": 42, "onset_of_direct_absorption_at_1_per_μm_eV": 4.93, "onset_above_band_gap_eV": 0.15, "onset_of_direct_absorption_at_10_per_μm_eV": 5.89, "direct_absorption_at_589_nm_per_μm": 0, "efficiency_of_an_ideal_solar_cell_0.5_μm_thick_by_direct_absorption_percent": 0.0}, "structure": {"cell": {"a": 5.767, "c": 5.347}, "sites": [["Rb", "1a", 0, 0, 0], ["Co", "1b", "1/3", "2/3", 0.4304], ["Sb", "1c", "2/3", "1/3", 0.499], ["F", "3d", 0.0619, 0.3383, 0.6051], ["F", "3d", 0.443, 0.4072, 0.2432]], "relaxed_in": "r²SCAN+U (U = 2.3 eV on Co)", "starting_structure": "a calculated one from the Alexandria database"}, "ground_state": {"method": "r²SCAN+U", "program": "dft", "energy_above_hull_meV_per_atom": 87, "magnetic_order": "ferromagnetic", "kind_of_order_is_decided_in_this_method": false}, "notes_on_the_results": {"notes": ["Every transition is moved up by 1.10 eV, which makes the least direct gap 4.91 eV, as in HSE06. The band gap in HSE06 is 4.78 eV, and without phonons nothing is absorbed between the two.", "The transition across r²SCAN+U's least direct gap, at a point near k = (0.33, 0.33, 0.03), is weak: its Kane energy 2|p|²/m is 0.03 eV, as a mean over polarisations (0.04 across c and 0.00 along c). The first transition at that point whose mean Kane energy is 1 eV or more lies 1.52 eV higher.", "Some polarisation reaches 1 per μm at 4.92 eV, but from 5.09 to 5.66 eV none does, and only at 5.69 eV do they all. By axis, it is first reached at 4.92 eV across c and 5.66 eV along c. In between, the strongest absorption falls back to 0.00 per μm, at 5.48 eV.", "Up to 12 eV, the mean ε₂, smoothed by 0.1 eV, has 5 peaks, of which the lowest in energy and the most prominent are 0.55 at 5.9 eV, 2.4 at 6.7 eV, 2.5 at 7.4 eV and 2.0 at 10.0 eV.", "A weaker band lies below the main absorption, and the onset at 1 per μm may be either's.", "The remaining notes are on the crystal's structure and ground state.", "The magnetic order is undecided, since the lowest states are too close to rank with confidence.", "The gap depends on the order: in r²SCAN+U and on the same k-points, another state, with opposed spins and no net moment, has a gap that is 0.13 eV wider."]}, "run_times": {"this_property": ["HSE06 single point with band energies (9 atoms, 4×4×4 k-mesh, bands at 2 k-points, spin-polarised): 64 s on 16 vCPUs (Intel Xeon).", "r²SCAN+U single point with independent-particle optics (9 atoms, 324 k-points, 80 bands, k·p interpolation between the k-points, spin-polarised): 64 s on 16 vCPUs (Intel Xeon).", "r²SCAN+U single point with independent-particle optics (9 atoms, 324 k-points, 1 k-point for the optics, 23 empty bands, spin-polarised): 38 s on 16 vCPUs (Intel Xeon).", "Together these used 44 vCPU-minutes."]}}